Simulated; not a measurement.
{"formula": "Hf4GePN2", "space_group": "P-6m2", "property": "optical response and colour of a metal", "method": {"name": "r²SCAN", "program": "dft", "known_error": "In our tests on 21 metals, its reflectance near 633 nm missed the measured one by 4 percentage points in the median, but by 19 to 28 in copper, TiN and AuAl₂, and in an earlier test by 38 in VN."}, "notes": ["The spectrum is that of independent particles, without local fields or spin–orbit coupling. The free electrons' damping isn't calculated, but taken as 0.1 eV. The transitions between bands are smeared by 0.1 eV, and their lifetimes, which would smooth peaks and dips, are left out.", "A reflectance is a flat surface's at normal incidence, and the colour is that of its mirror reflection in daylight. They and ε are means over polarisations. The film is free-standing and has that mean ε, and the sunlight is AM1.5G. The sphere is far smaller than the wavelength, and a value for a range is a mean over photon energy. The dip is the lowest clear local minimum from 390 to 750 nm, and its place is only rough.", "The lowest plasmon is taken as the first energy at which ε₁ rises through zero with an ε₂ under 2, or under 5 if that zero is sharp. The strongest peak of energy loss can lie far higher. Over 8 eV ε₁ often grazes zero, so the plasmon can be many eV wide, and another zero could have counted. Its energy hasn't been tested against measurement."], "values": {"unscreened_plasma_energy_of_free_electrons_eV": 4.64, "least_unscreened_plasma_energy_over_polarisations_eV": 3.16, "polarisation_of_plasmon_and_onset": "across c", "lowest_plasmon_eV": 19.72, "interband_onset_eV": null, "reflectance_percent": {"450 nm": 50, "550 nm": 56, "633 nm": 56, "650 nm": 57}, "permittivity_at_633_nm": {"ε1": -0.9, "ε2": 22}, "dip_in_reflectance": {"wavelength_nm": 440, "reflectance_percent": 50}, "interband_ε2": {"0.5 eV": 42, "0.75 eV": 42, "1 eV": 35, "1.25 eV": 32, "1.5 eV": 27, "2 eV": 21, "3 eV": 17, "5 eV": 7.1}, "plasmonic_quality_−ε1/ε2_at_633_nm": 0.04, "colour_CIELAB": {"L*": 80, "a*": -1, "b*": 4, "C*": 4}, "sunlight_absorbed_by_an_opaque_piece_percent": 40, "daylight_through_a_10_nm_film_percent": 22, "width_of_hyperbolic_range_eV": 0.0, "absorption_of_a_small_sphere_in_water_um2_per_um3": {"400 to 700 nm": 14, "700 to 1350 nm": 4.8}, "mean_interband_ε2_from_800_to_2500_nm": 36}, "structure": {"cell": {"a": 3.312, "c": 12.556}, "sites": [["Hf", "2g", 0, 0, 0.3595], ["Hf", "2h", "1/3", "2/3", 0.1647], ["Ge", "1a", 0, 0, 0], ["P", "1d", "1/3", "2/3", 0.5], ["N", "2i", "2/3", "1/3", 0.2603]], "relaxed_in": "r²SCAN", "starting_structure": "a calculated one from the Open Quantum Materials Database"}, "ground_state": {"method": "r²SCAN", "program": "dft", "energy_above_hull_meV_per_atom": 124, "magnetic_order": "none"}, "notes_on_the_results": {"notes": ["The free electrons' plasma energy is 4.64 eV (5.2 across c and 3.2 along c). The plasmon is given for light polarised across c, where the crystal conducts best. That polarisation's ε₁ first rises through zero at 4.52 eV, but with an ε₂ of 5.5 that is too damped to count as a plasmon. The lowest zero that is sharp, or has little loss, is the plasmon at 19.72 eV.", "For light polarised across c, the ε₂ of the transitions between bands is already over 1 at 0.3 eV, the lowest energy that is looked at, so no onset is given. A clear window, in which it stays under 1 just above the plasmon, is looked for only where the plasmon lies under 5 eV.", "At 633 nm, by axis, ε is −4.2 + 22i across c and 5.7 + 21i along c. Depending on the polarisation, it reflects 59% across c and 51% along c, a contrast of 8 points.", "The absorption of a small sphere of it in water has no strong, clear peak between 0.5 and 5 eV, but rises to 57 μm² per μm³ by 5 eV. The sphere's plasmon needs ε₁ near −3.5 and a small ε₂.", "From 1.57 eV to 3.24 eV, ε₁ is negative for one polarisation and positive for another, and that is the widest of several such stretches. But to count as hyperbolic it has to be larger in size than ε₂ in both, and no such range is 0.05 eV wide. Within that stretch it comes nearest at 2.12 eV, where ε is −5.2 + 21i across c and 5.2 + 21i along c."]}, "run_times": {"this_property": ["r²SCAN single point with independent-particle optics (8 atoms, 676 k-points, 125 bands, k·p interpolation between the k-points): 82 s on 4 vCPUs (AMD EPYC)."]}}